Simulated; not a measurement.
{"formula": "Sc2Pd2Si3", "space_group": "Cmcm", "property": "relaxed structure and formation energy", "method": {"name": "r²SCAN", "program": "dft", "known_error": "On alloys and other crystals with few anions or none in our tests, it missed measured formation enthalpies by 0.05 eV per atom and volumes by 1.5% on average. Its competing phases and elements may have used any of our builds. Put on one zero, their energies agreed within 0.13 meV per atom in nine of ten, but about one magnetic run in fifty ended in another state."}, "notes": ["A learned potential took the relaxation's first steps, and DFT finished it. No distortion of lower symmetry was looked for, except any that an order of spins or orbitals brings, so the crystal may be unstable against one.", "The hull is built from a list of measured and predicted phases of these elements, in the same method. Most of those were relaxed by a learned potential and then loosely by DFT, which in a few left the potential's cell as it was.", "In our tests the cohesive energies of 22 transition metals missed by 0.4 eV per atom on average, and a compound carries its elements' errors in proportion.", "The states at the Fermi level are averaged over about 0.1 eV.", "A label such as Sc1 counts that element's sites, in the structure's order.", "The formation energy is relative to hcp Sc (ferromagnetic in r²SCAN, unlike the real metal; the moments lower that metal by about 40 meV per Sc atom), fcc Pd (ferromagnetic in r²SCAN, unlike the real metal; the moments lower that metal by about 10 meV per Pd atom) and diamond Si.", "Our list of phases has no other structure of this formula, so none was compared."], "values": {"formation_energy_eV_per_atom": -0.88, "energy_above_hull_meV_per_atom": 30, "cohesive_energy_eV_per_atom": 5.2, "band_gap_eV": 0.0, "states_at_fermi_level_per_eV_per_atom": 0.48, "unenhanced_sommerfeld_coefficient_mJ_per_K2_per_mol_of_atoms": 1.12, "density_g_per_cm3": 5.6, "volume_Å3_per_atom": 16.38, "magnetic_order": "none", "dimensions_of_bonding": 3, "is_polar": false, "nearest_neighbours_Å": {"Si–Si": 2.29, "Pd–Si": 2.39, "Sc–Si": 2.8}, "neighbours": {"Sc1": "9 Si (1 at 2.95, 4 at 2.96 and 4 at 3.01 Å), 4 Pd at 3.38 Å and 1 Sc at 3.49 Å", "Sc2": "6 Si (4 at 2.80 and 2 at 2.88 Å), 6 Pd (4 at 2.91 and 2 at 3.00 Å) and 1 Sc at 3.49 Å", "Pd": "4 Si (1 at 2.39, 1 at 2.47 and 2 at 2.48 Å), 3 Pd (1 at 2.75 and 2 at 2.88 Å) and 5 Sc (2 at 2.91, 1 at 3.00 and 2 at 3.38 Å)", "Si1": "6 Pd (2 at 2.47 and 4 at 2.48 Å) and 3 Sc (2 at 2.88 and 1 at 2.95 Å)", "Si2": "2 Si at 2.29 and 2.39 Å, 1 Pd at 2.39 Å and 6 Sc (2 at 2.80, 2 at 2.96 and 2 at 3.01 Å)"}, "lowest_mixture_of_other_formulas": [{"formula": "Sc5Pd4Si6", "space_group": "Immm", "share_of_atoms": 0.714, "formation_energy_eV_per_atom": -0.992}, {"formula": "ScPd2Si2", "space_group": "I4/mmm", "share_of_atoms": 0.238, "formation_energy_eV_per_atom": -0.845, "structure_is_by_analogy": true}, {"formula": "Si", "share_of_atoms": 0.048}], "energy_above_that_mixture_meV_per_atom": 30}, "structure": {"cell": {"a": 3.96, "b": 17.057, "c": 6.791}, "sites": [["Sc", "4c", 0, 0.0524, 0.25], ["Sc", "4c", 0, 0.8477, 0.25], ["Pd", "8f", 0, 0.3085, 0.5475], ["Si", "4c", 0, 0.2253, 0.25], ["Si", "8f", 0, 0.4397, 0.0738]], "relaxed_in": "r²SCAN", "before_relaxation": {"source": "a calculated one from the Alexandria database", "space_group": "Cmcm", "cell": {"a": 3.96, "b": 17.184, "c": 6.832}, "sites": [["Sc", "4c", 0, 0.0534, 0.25], ["Sc", "4c", 0, 0.8479, 0.25], ["Pd", "8f", 0, 0.3095, 0.5475], ["Si", "4c", 0, 0.2256, 0.25], ["Si", "8f", 0, 0.4402, 0.0743]]}}, "notes_on_the_results": {"notes": ["The relaxed crystal is itself among the listed phases, one from Alexandria.", "No lower state came from starting with parallel or opposed spins."]}, "run_times": {"relaxation_and_ground_state": ["The learned potential PET-MAD, first guess at the structure, which DFT may not use (14 atoms): 12 s on 4 vCPUs (AMD EPYC).", "r²SCAN single point, 3 runs (14 atoms): from 12 s (162 k-points, light settings) to 21 s (48 k-points, spin-polarised) on 4 vCPUs (AMD EPYC), summing to 45 s.", "r²SCAN single point, 9 runs: from 8 s (14 atoms, 162 k-points, spin-polarised, light settings) to 22 s (28 atoms, 80 k-points, spin-polarised, light settings) on 16 vCPUs (AMD EPYC), summing to 2.0 min.", "r²SCAN relaxation (14 atoms, 200 k-points, 6 steps): 11 s on 16 vCPUs (AMD EPYC).", "r²SCAN single point with band energies (14 atoms, 200 k-points, bands at 186 k-points): 16 s on 16 vCPUs (AMD EPYC).", "Together these used 43 vCPU-minutes."]}}